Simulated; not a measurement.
{"formula": "SmAlO3", "space_group": "Pnma", "property": "the elastic constants, and the bulk, shear and Young's moduli", "method": {"name": "small strains, starting from the crystal as relaxed in vdW-DF3-opt2", "program": "VASP 6.6.1", "run_in": "vdW-DF3-opt2", "as_run": ["VASP strained the relaxed crystal, in vdW-DF3-opt2."], "in_general": "The cell is strained slightly along each independent direction, its atoms are relaxed, and the elastic constants are read from the stresses, in the ground state's own method and magnetic order. The moduli are Hill's means for a dense polycrystal at 0 K. They say how a perfect crystal gives at first, and nothing of when it yields or breaks. Our DFT code, VASP or ABINIT gives the forces and stresses, and our own scripts fit the constants to them. Outside our DFT code they also relax the atoms, and they correct VASP's stress for its cutoff.", "caveats": ["Our PAW files hold the 4f electrons of Sm in the core, as those of a trivalent ion, so its 4f moments and levels are left out unless a method treats that shell by name."]}, "notes": ["VASP strained the relaxed crystal, in vdW-DF3-opt2."], "values": {"bulk_modulus_in_GPa": 191, "shear_modulus_in_GPa": 118, "Young's_modulus_in_GPa": 293}, "structure": {"cell": {"a": 5.303, "b": 7.484, "c": 5.292}, "sites": [["Sm", "4c", 0.0314, 0.25, 0.4925], ["Al", "4a", 0, 0, 0], ["O", "4c", 0.4891, 0.25, 0.569], ["O", "8d", 0.2209, 0.537, 0.7216]], "relaxed_in": "vdW-DF3-opt2", "starting_structure": "a measured one from the Crystallography Open Database"}, "notes_on_the_results": {"notes": ["Elastic constants in GPa (atoms relaxed under strains of about 1%, x along a and y in the plane of a and b): C₁₁ = 298, C₁₂ = 103, C₁₃ = 114, C₂₂ = 326, C₂₃ = 148, C₃₃ = 383, C₄₄ = 142, C₅₅ = 99.5, C₆₆ = 143.", "A polycrystal, by Hill's mean: bulk modulus 191 GPa, shear modulus 118 GPa, Young's modulus 293 GPa, Poisson's ratio 0.24."]}, "run_times": {"this_calculation": ["The learned potential PET-OMat, finite-difference Hessian to precondition DFT's relaxation, 7 runs (20 atoms): 10 to 15 s each on 4 vCPUs (Intel Xeon), summing to 82 s.", "VASP, vdW-DF3-opt2 relaxation in a fixed cell for the elastic constants, 7 runs (20 atoms, 96 k-points): from 73 s (2 steps) to 3.5 min (3 steps) on 32 vCPUs, summing to 19 min.", "Together these used 10 vCPU-hours."]}}